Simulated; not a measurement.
{"formula": "Zr6NiZn2", "space_group": "P-62m", "property": "relaxed structure and formation energy", "method": {"name": "r²SCAN", "program": "dft", "known_error": "On alloys and other crystals with few anions or none in our tests, it missed measured formation enthalpies by 0.05 eV per atom and volumes by 1.5% on average. Its competing phases and elements may have used any of our builds. Put on one zero, their energies agreed within 0.13 meV per atom in nine of ten, but about one magnetic run in fifty ended in another state."}, "notes": ["A learned potential took the relaxation's first steps, and DFT finished it. No distortion of lower symmetry was looked for, except any that an order of spins or orbitals brings, so the crystal may be unstable against one.", "The hull is built from a list of measured and predicted phases of these elements, in the same method. Most of those were relaxed by a learned potential and then loosely by DFT, which in a few left the potential's cell as it was.", "In our tests the cohesive energies of 22 transition metals missed by 0.4 eV per atom on average, and a compound carries its elements' errors in proportion.", "The states at the Fermi level are averaged over about 0.1 eV.", "A label such as Zr1 counts that element's sites, in the structure's order.", "The formation energy is relative to ω-Zr (lower in r²SCAN than its usual form), ferromagnetic fcc Ni and hcp Zn.", "Our list of phases has no other structure of this formula, so none was compared."], "caution": "Some of these results are doubtful; see the notes after them.", "structure": {"cell": {"a": 7.877, "c": 3.317}, "sites": [["Zr", "3f", 0.403, 0, 0], ["Zr", "3g", 0.7462, 0, 0.5], ["Ni", "1a", 0, 0, 0], ["Zn", "2d", "1/3", "2/3", 0.5]], "relaxed_in": "r²SCAN", "before_relaxation": {"source": "a calculated one from the Alexandria database", "space_group": "P-62m", "cell": {"a": 7.926, "c": 3.303}, "sites": [["Zr", "3f", 0.3995, 0, 0], ["Zr", "3g", 0.7418, 0, 0.5], ["Ni", "1a", 0, 0, 0], ["Zn", "2d", "1/3", "2/3", 0.5]]}}, "values": {"formation_energy_eV_per_atom": -0.223, "energy_above_hull_meV_per_atom": 21, "cohesive_energy_eV_per_atom": 4.86, "band_gap_eV": 0.0, "states_at_fermi_level_per_eV_per_atom": 0.92, "unenhanced_sommerfeld_coefficient_mJ_per_K2_per_mol_of_atoms": 2.17, "density_g_per_cm3": 6.87, "volume_Å3_per_atom": 19.8, "magnetic_order": "ferromagnetic", "kind_of_order_is_decided_in_this_method": false, "net_moment_μB_per_formula_unit": 1.29, "dimensions_of_bonding": 3, "is_polar": false, "nearest_neighbours_Å": {"Zr–Ni": 2.6, "Zr–Zn": 2.92}, "neighbours": {"Zr1": "4 Zn at 2.92 Å, 8 Zr (2 at 3.17, 4 at 3.24 and 2 at 3.32 Å) and 1 Ni at 3.17 Å", "Zr2": "2 Ni at 2.60 Å (79° apart), 2 Zn at 2.99 Å and 10 Zr at 3.17 to 3.46 Å", "Ni": "9 Zr (6 at 2.60 and 3 at 3.17 Å)", "Zn": "9 Zr (6 at 2.92 and 3 at 2.99 Å) and 2 Zn at 3.32 Å"}, "shortest_distances_of_other_pairs_Å": {"Ni–Ni": 3.32}, "lowest_mixture_of_other_formulas": [{"formula": "ZrZn", "space_group": "Pm-3m", "share_of_atoms": 0.444, "formation_energy_eV_per_atom": -0.322, "structure_is_from": "the Materials Project"}, {"formula": "Zr2Ni", "space_group": "I4/mcm", "share_of_atoms": 0.333, "formation_energy_eV_per_atom": -0.305, "structure_is_from": "the Materials Project"}, {"formula": "Zr", "share_of_atoms": 0.222}], "energy_above_that_mixture_meV_per_atom": 21}, "notes_on_the_results": {"notes": ["The relaxed crystal is itself among the listed phases, one from Alexandria.", "The magnetic order is undecided, since the lowest states are too close to rank with confidence. DFT often gives a metal weak moments that the real one lacks, so this one's may not be real."]}, "run_times": {"relaxation_and_ground_state": ["The learned potential PET-OMat, first guess at the structure, which DFT may not use (9 atoms): 13 s on 4 vCPUs (Intel Xeon).", "r²SCAN single point, 10 runs (9 atoms): from 11 s (63 k-points, spin-polarised) to 51 s (275 k-points, spin-polarised, light settings) on 4 vCPUs (AMD EPYC), summing to 4.8 min.", "r²SCAN single point, 2 runs (spin-polarised): 17 s (18 atoms, 150 k-points, light settings) and 18 s (9 atoms, 735 k-points) on 16 vCPUs (AMD EPYC).", "r²SCAN relaxation, 2 runs (9 atoms): 14 s (735 k-points, 4 steps) and 23 s (300 k-points, spin-polarised, 5 steps) on 16 vCPUs (AMD EPYC).", "r²SCAN single point with band energies (9 atoms, 735 k-points, bands at 144 k-points, spin-polarised): 30 s on 16 vCPUs (AMD EPYC).", "Together these used 47 vCPU-minutes."]}}